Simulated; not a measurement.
{"formula": "NaBiMgBr6", "space_group": "P-31c", "property": "electric field gradients and quadrupole couplings", "method": {"name": "r²SCAN+rVV10", "program": "dft", "known_error": "In our tests on 74 crystals, 83 quadrupole couplings of various elements lay typically 10% from the measured ones, and within 25% four times in five, though small ones can be far off."}, "notes": ["The gradients are for atoms at rest. Vzz is the tensor's principal value of largest size. A coupling is the size of eQVzz/h, for the isotope's tabulated quadrupole moment Q (Stone, IAEA, INDC(NDS)-0833, 2021, and for Bi arXiv:2503.19488). The gradients are calculated with harder PAW data than usual, which can change the gradients at elements other than Bi by about a tenth.", "Spin–orbit coupling is left out, which can move the gradients at and beside Bi. In our tests it moved some heavy elements' by next to nothing, and Bi's in Bi₂Se₃ by over half.", "The remaining notes are on the crystal's structure and ground state.", "Without spin–orbit coupling, the gap in r²SCAN+rVV10 of a compound of Pb, Bi or Po can be far wider than the real one, as it is in PbTe and Bi₂Te₃.", "With spin–orbit coupling a gap in r²SCAN+rVV10 is usually too narrow, so it needn't be nearer the real one than the gap without."], "caution": "Some of these results are doubtful; see the notes after them.", "values": {"sites": {"Na": {"Vzz_1e21_V_per_m2": -0.048, "asymmetry": 0.0, "isotope": "23Na", "quadrupole_coupling_size_MHz": 0.119, "highest_NQR_line_MHz": 0.06}, "Bi": {"Vzz_1e21_V_per_m2": 1.85, "asymmetry": 0.0, "Vzz_axis": "along c", "isotope": "209Bi", "quadrupole_coupling_size_MHz": 18.9, "highest_NQR_line_MHz": 3.15}, "Mg": {"Vzz_1e21_V_per_m2": -0.036, "asymmetry": 0.0, "isotope": "25Mg", "quadrupole_coupling_size_MHz": 0.173, "highest_NQR_line_MHz": 0.052}, "Br": {"Vzz_1e21_V_per_m2": -19.5, "asymmetry": 0.83, "isotope": "79Br", "quadrupole_coupling_size_MHz": 146, "highest_NQR_line_MHz": 80.9}}}, "structure": {"cell": {"a": 7.017, "c": 12.821}, "sites": [["Na", "2b", 0, 0, 0], ["Bi", "2c", "1/3", "2/3", 0.25], ["Mg", "2d", "2/3", "1/3", 0.25], ["Br", "12i", 0.0212, 0.3618, 0.6274]], "relaxed_in": "r²SCAN+rVV10", "starting_structure": "a calculated one from the Alexandria database"}, "ground_state": {"method": "r²SCAN+rVV10", "program": "dft", "energy_above_hull_meV_per_atom": 12, "magnetic_order": "none"}, "notes_on_the_results": {"notes": ["By Löwdin's projections, Bi's p orbital along the axis of Vzz holds 0.65 electrons, and the two across it 0.67 each on average. These counts move charge from anions to cations, so they compare only between sites with like neighbours, and to about 0.03 electron. In our tests an imbalance of under 0.2 electron followed the gradient poorly.", "Where the asymmetry is near 1, Vzz's sign and axis say little."]}, "run_times": {"this_property": ["r²SCAN+rVV10 single point with electric field gradients (18 atoms, 75 k-points, 800 eV cutoff): 2.8 min on 4 vCPUs (Intel Xeon).", "r²SCAN+rVV10 single point (18 atoms, 75 k-points): 40 s on 4 vCPUs (Intel Xeon).", "Together these used 14 vCPU-minutes."]}}